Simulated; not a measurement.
{"formula": "LaOs4Sb12", "space_group": "Im-3", "property": "sound speeds, the Debye temperature, and rough estimates of the thermal conductivity", "method": {"name": "Christoffel's equation for sound, starting from the crystal as relaxed in LDA", "program": "dft", "run_in": "LDA", "by_quantity": ["Debye temperature, longitudinal speed of sound, transverse speed of sound: LDA, from the elastic constants"], "in_general": "The elastic constants, from strained cells in the ground state's own method, give the speeds and the Debye temperature. Cahill's model gives the conductivity of a glass, and Slack's formula a rough one for the crystal, with no scattering calculated and the anharmonicity guessed from Poisson's ratio. In our test on 51 measured crystals, with r²SCAN's elastic constants, Slack's was typically off by a factor of 2.6, either way. The ground state's own program gives the stresses. Our own scripts fit the elastic constants to them, and apply the published formulas."}, "values": {"longitudinal_sound_speed_of_a_polycrystal_in_km/s": 4.47, "shear_sound_speed_of_a_polycrystal_in_km/s": 2.46, "Debye_mean_of_the_sound_speeds_in_km/s": 2.72, "highest_sound_speed_in_any_direction_in_km/s": 4.86, "lowest_sound_speed_in_any_direction_in_km/s": 2.17, "acoustic_impedance_of_a_polycrystal_in_MRayl": 44.3, "Debye_temperature_from_the_elastic_constants_in_K": 284, "least_lattice_thermal_conductivity_at_300_K_by_Cahill's_model_in_W/(m_K)": 0.6, "lattice_thermal_conductivity_at_300_K_by_Slack's_formula_in_W/(m_K)": null}, "structure": {"cell": {"a": 9.25}, "sites": [["La", "2a", 0, 0, 0], ["Os", "8c", 0.25, 0.25, 0.25], ["Sb", "24g", 0, 0.1572, 0.3402]], "relaxed_in": "LDA", "starting_structure": "a calculated one from the Materials Project"}, "notes_on_the_results": {"notes": ["Sound, from the elastic constants by the DFT code's LDA: in a polycrystal 4.47 km/s lengthwise and 2.46 in shear, from a bulk modulus of 118 GPa, a shear modulus of 60.1 GPa and a density of 9.91 g/cm³. Its acoustic impedance is 44.3 MRayl.", "The three waves' speeds in km/s are 4.86, 2.17 and 2.17 along a. Over all directions they range from 2.17 to 4.86.", "Debye temperature: 284 K, from a mean speed of 2.72 km/s, which is over the single crystal's directions and weights the slowest waves most.", "Cahill's model gives 0.60 W/(m K) at 300 K for the conductivity that its lattice would have as a glass, which is roughly the least that it could have.", "In LDA it is a metal, whose electrons carry and scatter heat, so Slack's estimate is left out."]}, "run_times": {"this_calculation": ["LDA relaxation in a fixed cell for the elastic constants, 2 runs (17 atoms, 9×9×9 k-mesh, 5 steps): 3.1 to 6.2 min each on 16 vCPUs."]}}